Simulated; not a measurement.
{"formula": "BaPtIn", "space_group": "P2_13", "property": "optical response and colour of a metal", "method": {"name": "r²SCAN", "program": "dft", "known_error": "In our tests on 21 metals, its reflectance near 633 nm missed the measured one by 4 percentage points in the median, but by 19 to 28 in copper, TiN and AuAl₂, and in an earlier test by 38 in VN."}, "notes": ["The spectrum is that of independent particles, without local fields or spin–orbit coupling. The free electrons' damping isn't calculated, but taken as 0.1 eV. The transitions between bands are smeared by 0.1 eV, and their lifetimes, which would smooth peaks and dips, are left out.", "A reflectance is a flat surface's at normal incidence, and the colour is that of its mirror reflection in daylight. They and ε are means over polarisations. The film is free-standing and has that mean ε, and the sunlight is AM1.5G. The sphere is far smaller than the wavelength, and a value for a range is a mean over photon energy. The dip is the lowest clear local minimum from 390 to 750 nm, and its place is only rough.", "The lowest plasmon is taken as the first energy at which ε₁ rises through zero with an ε₂ under 2, or under 5 if that zero is sharp. The strongest peak of energy loss can lie far higher. Over 8 eV ε₁ often grazes zero, so the plasmon can be many eV wide, and another zero could have counted. Its energy hasn't been tested against measurement."], "structure": {"cell": {"a": 7.212}, "sites": [["Ba", "4a", 0.0769, 0.0769, 0.0769], ["Pt", "4a", 0.8173, 0.8173, 0.8173], ["In", "4a", 0.4074, 0.4074, 0.4074]], "relaxed_in": "r²SCAN", "starting_structure": "a calculated one from the Open Quantum Materials Database"}, "values": {"unscreened_plasma_energy_of_free_electrons_eV": 3.03, "lowest_plasmon_eV": 9.41, "interband_onset_eV": null, "reflectance_percent": {"450 nm": 38, "550 nm": 46, "633 nm": 39, "650 nm": 38}, "permittivity_at_633_nm": {"ε1": 5.5, "ε2": 12}, "dip_in_reflectance": {"wavelength_nm": 660, "reflectance_percent": 38}, "interband_ε2": {"0.5 eV": 35, "0.75 eV": 16, "1 eV": 17, "1.25 eV": 19, "1.5 eV": 12, "2 eV": 13, "3 eV": 11, "5 eV": 4.3}, "colour_CIELAB": {"L*": 73, "a*": -7, "b*": 5, "C*": 8}, "sunlight_absorbed_by_an_opaque_piece_percent": 52, "daylight_through_a_10_nm_film_percent": 33, "absorption_of_a_small_sphere_in_water_um2_per_um3": {"400 to 700 nm": 20, "700 to 1350 nm": 9.3}, "mean_interband_ε2_from_800_to_2500_nm": 18}, "ground_state": {"method": "r²SCAN", "program": "dft", "energy_above_hull_meV_per_atom": 0, "magnetic_order": "none"}, "notes_on_the_results": {"notes": ["The mean ε₁ first rises through zero at 0.94 eV, but with an ε₂ of 18 that is too damped to count as a plasmon. The lowest zero that is sharp, or has little loss, is the plasmon at 9.41 eV.", "Up to 8 eV, the mean ε₂ of the transitions between bands has local peaks of 14 at 2.2 eV and 4.1 at 5.9 eV. It is already over 1 at 0.3 eV, the lowest energy that is looked at, so no onset is given. A clear window, in which it stays under 1 just above the plasmon, is looked for only where the plasmon lies under 5 eV.", "Between 0.5 and 5 eV, a small sphere of it in water absorbs with its most prominent peak at 1.60 eV, where its cross-section for each volume is 14 μm² per μm³ and ε is 0.76 + 11i. By 5 eV that cross-section has risen further, to 103. The sphere's plasmon needs ε₁ near −3.5 and a small ε₂."]}, "run_times": {"this_property": ["r²SCAN single point with independent-particle optics (12 atoms, 250 k-points, 225 bands, k·p interpolation between the k-points): 2.3 min on 4 vCPUs (AMD EPYC)."]}}